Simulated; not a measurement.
{"formula": "Rb2KCo2F7", "space_group": "Imm2", "property": "refractive index and optical absorption", "method": {"name": "r²SCAN+U by independent particles, moved to HSE06's gap, without excitons, local fields, phonons or spin–orbit coupling", "program": "dft", "known_error": "We have no test on magnets, and in our tests on 54 other crystals with direct gaps over 1.2 eV, it missed the refractive index measured below the gap by 3% on average."}, "notes": ["In a magnet one shift for all transitions is crude, and those within an ion's own shell, which colour many such crystals, are missing.", "The onsets share the error of HSE06's gap. In our tests on 44 magnetic insulators of 3d metals, HSE06 missed the measured gap, mostly an edge of absorption, by 0.7 eV on average, and was usually too wide.", "The remaining notes are on the crystal's structure and ground state.", "In our tests on five chlorides and bromides, the gap in r²SCAN with a U was up to 1.5 eV too narrow. We have tested no fluoride, whose gap may be several eV too narrow.", "r²SCAN+U can choose the wrong magnetic order, or give one to a crystal that really has none.", "With a U, an order of the d orbitals can distort a crystal far more than it really does."], "structure": {"cell": {"a": 4.104, "b": 21.818, "c": 4.104}, "sites": [["Rb", "4d", 0, 0.1841, 0], ["K", "2a", 0, 0, 0.0055], ["Co", "4d", 0, 0.407, 0.0014], ["F", "2b", 0, 0.5, 0.9976], ["F", "4d", 0, 0.0911, 0.5021], ["F", "4d", 0, 0.3138, 0.0034], ["F", "4d", 0, 0.4088, 0.5015]], "relaxed_in": "r²SCAN+U (U = 2.3 eV on Co)", "starting_structure": "a calculated one from the Alexandria database"}, "values": {"refractive_index_at_long_wavelengths": 1.49, "electronic_permittivity": 2.23, "refractive_index_at_589_nm": 1.5, "birefringence_at_long_wavelengths": 0.001, "birefringence_at_589_nm": 0.001, "abbe_number": 79, "onset_of_direct_absorption_at_1_per_μm_eV": 6.13, "onset_above_band_gap_eV": 1.01, "onset_of_direct_absorption_at_10_per_μm_eV": 7.22, "direct_absorption_at_589_nm_per_μm": 0, "efficiency_of_an_ideal_solar_cell_0.5_μm_thick_by_direct_absorption_percent": 0.0}, "ground_state": {"method": "r²SCAN+U", "program": "dft", "energy_above_hull_meV_per_atom": 0, "magnetic_order": "antiferromagnetic"}, "notes_on_the_results": {"notes": ["Every transition is moved up by 1.19 eV, which makes the least direct gap 5.11 eV, as in HSE06. That is also its band gap.", "The transition across r²SCAN+U's least direct gap is forbidden or nearly so: its Kane energy 2|p|²/m is under 0.01 eV. No transition at that point up to 3.0 eV higher has a mean Kane energy of 1 eV.", "Direct absorption that is under 1 per μm, but can still matter in a thick piece, begins at the least direct gap of 5.11 eV.", "The polarisations' onsets lie close together: their spread, from where one reaches 1 per μm to where all do, is 0.04 eV.", "Up to 12 eV, the mean ε₂, smoothed by 0.1 eV, has peaks of 1.2 at 7.5 eV, 0.96 at 9.7 eV and 1.3 at 10.7 eV.", "The remaining notes are on the crystal's structure and ground state.", "The crystal's structure is within 0.1 Å of space group I4/mmm.", "The crystal's relaxation began in space group I4/mmm with 12 atoms in the primitive cell, and didn't keep that symmetry."]}, "run_times": {"this_property": ["HSE06 single point with band energies (24 atoms, 16 k-points, bands at 5 k-points, spin-polarised): 2.5 min on 16 vCPUs (AMD EPYC).", "r²SCAN+U single point with independent-particle optics (24 atoms, 112 k-points, 207 bands, k·p interpolation between the k-points, spin-polarised): 11 min on 16 vCPUs (AMD EPYC).", "r²SCAN+U single point with independent-particle optics (24 atoms, 112 k-points, 1 k-point for the optics, 64 empty bands, spin-polarised): 4.3 min on 16 vCPUs (Intel Xeon).", "Together these used 4.6 vCPU-hours."]}}